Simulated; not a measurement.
{"formula": "YCuMg30O32", "space_group": "P4/mmm", "property": "relaxed structure and formation energy", "method": {"name": "r²SCAN", "program": "dft", "known_error": "On oxides and halides in our tests, it missed measured formation enthalpies by 0.07 eV per atom and volumes by 1% on average. Its competing phases and elements may have used any of our builds. Put on one zero, their energies agreed within 0.13 meV per atom in nine of ten, but about one magnetic run in fifty ended in another state."}, "notes": ["A learned potential took the relaxation's first steps, and DFT finished it. No distortion of lower symmetry was looked for, except any that an order of spins or orbitals brings, so the crystal may be unstable against one.", "The hull is built from a list of measured and predicted phases of these elements, in the same method. Most of those were relaxed by a learned potential and then loosely by DFT, which in a few left the potential's cell as it was.", "In our tests the cohesive energies of 22 transition metals missed by 0.4 eV per atom on average, and a compound carries its elements' errors in proportion.", "A label such as Mg1 counts that element's sites, in the structure's order.", "Our list of phases has no other structure of this formula, so none was compared.", "The relaxed crystal is itself among the listed phases, one from the Materials Project.", "r²SCAN binds monovalent Cu in oxides too weakly against divalent Cu and the metal, by about 0.1 eV for each Cu atom in our test against measurement. So it makes Cu₂O unstable against CuO and Cu, though the real one is stable.", "r²SCAN puts Cu's and Ag's filled d levels too high, so such a compound's gap is typically 0.8 to 1.5 eV too narrow, and can close."], "caution": "Some of these results are doubtful; see the notes after them.", "structure": {"cell": {"a": 8.486, "c": 8.481}, "sites": [["Y", "1a", 0, 0, 0], ["Cu", "1c", 0.5, 0.5, 0], ["Mg", "1b", 0, 0, 0.5], ["Mg", "1d", 0.5, 0.5, 0.5], ["Mg", "2e", 0, 0.5, 0.5], ["Mg", "2f", 0, 0.5, 0], ["Mg", "4j", 0.2596, 0.2596, 0], ["Mg", "4k", 0.2519, 0.2519, 0.5], ["Mg", "8s", 0.2575, 0, 0.2557], ["Mg", "8t", 0.2536, 0.5, 0.2486], ["O", "2g", 0, 0, 0.2597], ["O", "2h", 0.5, 0.5, 0.2634], ["O", "4i", 0, 0.5, 0.2535], ["O", "4l", 0.2582, 0, 0], ["O", "4m", 0.2505, 0, 0.5], ["O", "4n", 0.2377, 0.5, 0], ["O", "4o", 0.2481, 0.5, 0.5], ["O", "8r", 0.2495, 0.2495, 0.2495]], "relaxed_in": "r²SCAN", "before_relaxation": {"source": "a calculated one from the Materials Project", "space_group": "P4/mmm", "cell": {"a": 8.586, "c": 8.579}, "sites": [["Y", "1a", 0, 0, 0], ["Cu", "1c", 0.5, 0.5, 0], ["Mg", "1b", 0, 0, 0.5], ["Mg", "1d", 0.5, 0.5, 0.5], ["Mg", "2e", 0, 0.5, 0.5], ["Mg", "2f", 0, 0.5, 0], ["Mg", "4j", 0.2594, 0.2594, 0], ["Mg", "4k", 0.2517, 0.2517, 0.5], ["Mg", "8s", 0.2574, 0, 0.2556], ["Mg", "8t", 0.2534, 0.5, 0.2481], ["O", "2g", 0, 0, 0.2595], ["O", "2h", 0.5, 0.5, 0.2632], ["O", "4i", 0, 0.5, 0.2532], ["O", "4l", 0.2578, 0, 0], ["O", "4m", 0.2503, 0, 0.5], ["O", "4n", 0.2372, 0.5, 0], ["O", "4o", 0.2478, 0.5, 0.5], ["O", "8r", 0.2492, 0.2492, 0.2492]]}}, "values": {"formation_energy_eV_per_atom": -2.9, "energy_above_hull_meV_per_atom": 50, "cohesive_energy_eV_per_atom": 5.25, "band_gap_eV": 1.78, "density_g_per_cm3": 3.79, "volume_Å3_per_atom": 9.54, "magnetic_order": "none", "dimensions_of_bonding": 3, "is_polar": false, "nearest_neighbours_Å": {"Mg–O": 2.01, "Y–O": 2.19, "Cu–O": 2.23}, "neighbours": {"Y": "6 O (4 at 2.19 and 2 at 2.20 Å) [YO₆ octahedron]", "Cu": "6 O at 2.23 Å [CuO₆ octahedron]", "Mg1, Mg2 and Mg3": "6 O at 2.01 to 2.14 Å [MgO₆ octahedron]", "Mg4": "6 O (2 at 2.02, 2 at 2.05 and 2 at 2.15 Å) [MgO₆ octahedron]", "Mg5, Mg6, Mg7 and Mg8": "6 O at 2.05 to 2.20 Å [MgO₆ octahedron, angles 85 to 100°]", "O1 and O4": "5 Mg at 2.04 to 2.20 Å and 1 Y at 2.19 to 2.20 Å", "O2 and O6": "5 Mg at 2.01 to 2.11 Å and 1 Cu at 2.23 Å", "O3, O5, O7 and O8": "6 Mg at 2.06 to 2.15 Å"}, "shortest_distances_of_other_pairs_Å": {"Cu–Mg": 2.89, "Mg–Mg": 2.92, "Y–Mg": 3.08}, "lowest_mixture_of_other_formulas": [{"formula": "MgO", "space_group": "Fm-3m", "share_of_atoms": 0.938, "formation_energy_eV_per_atom": -2.973, "structure_is_from": "the Materials Project"}, {"formula": "Y2O3", "space_group": "Ia-3", "share_of_atoms": 0.039, "formation_energy_eV_per_atom": -3.871, "structure_is_from": "the Materials Project"}, {"formula": "CuO", "space_group": "C2/c", "share_of_atoms": 0.016, "formation_energy_eV_per_atom": -0.771, "structure_is_from": "the Materials Project"}, {"formula": "Cu", "share_of_atoms": 0.008}], "energy_above_that_mixture_meV_per_atom": 50}, "notes_on_the_results": {"notes": ["Through its 6 O, Y shares edges with 12 Mg, and corners with 6 Mg. Through its 6 O, Cu shares edges with 12 Mg, and corners with 6 Mg. Through its 6 O, each Mg shares edges with 0 to 1 Y, 0 to 1 Cu and 10 to 12 Mg, and corners with 0 to 2 Y, 0 to 2 Cu and 2 to 6 Mg (Mg–O–Mg 170 to 180°).", "The formation energy is relative to hcp Y (ferromagnetic in r²SCAN, unlike the real metal; the moments lower that metal by about 40 meV per Y atom), fcc Cu, hcp Mg and O₂ molecules.", "No moments survive from a start with parallel spins.", "Whether the band gap is direct is left open, since the calculated cell is nearly 32 copies of a smaller one, whose bands it folds together."]}, "run_times": {"relaxation_and_ground_state": ["The learned potential PET-MAD, first guess at the structure, which DFT may not use (64 atoms): 13 s on 4 vCPUs (AMD EPYC).", "r²SCAN single point, 2 runs (64 atoms): 8 s (3×3×3 k-mesh, spin-polarised) and 20 s (72 k-points) on 16 vCPUs.", "r²SCAN relaxation (64 atoms, 3×3×3 k-mesh, 4 steps): 18 s on 16 vCPUs (Intel Xeon).", "r²SCAN single point with band energies, 2 runs (64 atoms, 3×3×3 k-mesh): 18 s (bands at 53 k-points) and 35 s (bands at 36 k-points) on 16 vCPUs.", "Together these used 27 vCPU-minutes."]}}